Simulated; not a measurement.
{"material": "amorphous SiO₂/largely crystalline HfO₂ with an oxide layer of 50% In and 50% Na", "family": "dipole layers between amorphous silica and largely crystalline hafnia", "design": {"dopant": "Na", "codopant": "In", "share": 50}, "added_cations_1e14_per_cm2": {"In": 3.63, "Na": 3.63}, "method": "Learned potentials made this structure. NEP89 quenched the two films, and PET-MAD relaxed them, and then, with every mass set to 25 u, melted the middle of the stack at 5000 K, held it at 3200 K for 4.5 ps, cooled it to 1400 K in 9 ps and then to 100 K, and relaxed it. r²SCAN at 500 eV (PAW, Γ point, dipole correction) then relaxed it for up to 12 steps, towards 0.12 eV/Å. Atoms tagged 0 stayed where the potentials put them, and those tagged 2 moved as one body. The undoped stacks' and crystalline oxides' values were calculated beforehand in the DFT code, with the same PAW files. A threshold shift is the vacuum step of a blank, which is the same stack with a layer of HfO₂, less this stack's.", "check_against_measurements": "This method missed its check: for six elements, differences between mean shifts were 0.32 V off, where 0.25 was allowed and predicting no change gives 0.44. That supports a large change's direction, and not its size. The other quantities are unchecked. No measured shift was compared for In. No measured shift was compared for Na.", "limits": "There is no silicon channel, gate metal or fixed charge, and the layer was put at the interface by hand. The potentials have no explicit long-range electrostatics. PET-MAD's energies favour large dipoles more than r²SCAN's do, so it probably exaggerates differences between layers. The slab's free faces can set its gap. The melt's height is fixed by an assumed volume for each oxide, which the added thickness mostly repeats.", "note": "This is one small glass. Its step scatters from glass to glass by 0.6 to 1.2 V, depending on the layer, so only the mean of many is a prediction. A state's shares are as the DFT code divides it among the atoms, and another division would give other shares.", "zero_of_the_shifts": "The blank only adds HfO₂ to HfO₂, which should shift nothing, yet its vacuum step lies 0.26 ± 0.05 V from that of the stack with no layer, for an unknown cause. So the zero of these shifts is unsure by about that much, and those from the blank were mostly more negative than the measured ones.", "threshold_shift_of_all_cells_V": {"mean": -0.918, "standard_error": 0.085, "cells": 128, "mean_from_the_stack_with_no_layer": -0.653}, "r2SCAN": {"vacuum_step_hafnia_less_silica_eV": 0.111, "slab_gap_eV": 2.967, "highest_filled_state_shares": {"O": 0.94, "Si": 0.0, "Hf": 0.06, "In": 0.0, "Na": 0.0}, "lowest_empty_state_shares": {"O": 0.51, "Si": 0.02, "Hf": 0.12, "In": 0.33, "Na": 0.02}, "threshold_shift_V": -1.062, "largest_force_left_eV_per_angstrom": 0.097, "dopants": {"In": {"effective_coordination_number": 4.46, "oxygen_bond_angstrom": 2.119, "share_of_its_oxygens_on_Si": 0.35, "share_of_its_oxygens_on_Hf": 0.71}, "Na": {"effective_coordination_number": 4.49, "oxygen_bond_angstrom": 2.376, "share_of_its_oxygens_on_Si": 0.58, "share_of_its_oxygens_on_Hf": 0.58}}, "Si_O_Si_bridges": 43, "oxygens_on_one_Si": 10, "O_O_bonds": 0}, "structure_from_the_learned_potentials": {"cell_angstrom": [10.5, 10.5, 29.0], "elements": "O O O O Si O O Si O O O Si O O Si O O Si O O O O O O O O O O Si O Si O Si O O Si O Si O O O O Si O Si O O Si O O Si Si Si O O Si O O O O O Si Si O Si Si O Si Si Si O O O O O O O O O O Hf Hf Hf Hf Hf O Hf O O Hf Hf O O O O O O O O Hf O O O Hf Hf O Hf O O Hf Hf O Hf O O Hf O O O O O O Hf O O Hf Hf Hf O O Hf Hf Hf O Hf O O O O O O O O O O O In In O In O Na In O O O O Na Na Na", "tags": "0100001010110000100011001011011001110111011010101010100011111110001101102121212122212111221212222211221212211112222121111221121121112222111112211111111111111111", "positions_angstrom": [[1.927, 1.31, 7.891], [5.586, 8.608, 15.395], [3.949, 4.829, 6.12], [0.362, 1.265, 5.77], [1.901, 1.433, 6.258], [4.692, 8.739, 5.636], [5.847, 9.017, 11.996], [2.369, 4.428, 6.25], [10.463, 1.371, 12.017], [0.579, 6.617, 7.694], [10.184, 6.05, 12.338], [4.618, 5.301, 11.388], [9.398, 4.539, 7.471], [5.057, 4.369, 8.321], [8.849, 8.543, 6.316], [2.846, 0.21, 5.744], [1.145, 9.424, 12.326], [0.757, 1.27, 9.008], [10.086, 7.746, 5.595], [2.122, 8.178, 6.115], [3.138, 7.228, 15.834], [8.608, 6.528, 10.151], [7.41, 8.107, 5.683], [7.438, 3.297, 8.696], [5.292, 2.615, 10.388], [5.612, 6.641, 6.93], [4.756, 7.867, 9.635], [10.248, 8.511, 10.173], [5.364, 5.053, 6.89], [3.481, 5.615, 10.211], [4.773, 2.556, 12.009], [6.166, 9.104, 7.754], [8.04, 3.655, 7.219], [0.728, 3.732, 12.619], [0.294, 5.265, 9.8], [8.848, 8.044, 9.526], [9.86, 1.13, 8.203], [10.47, 2.849, 11.446], [3.594, 1.462, 12.116], [0.717, 2.596, 9.947], [2.357, 2.89, 5.697], [7.7, 9.022, 10.098], [7.258, 1.224, 13.21], [6.804, 4.389, 6.409], [0.173, 4.971, 13.561], [1.598, 4.3, 7.706], [7.44, 0.607, 11.701], [5.981, 8.136, 6.446], [9.292, 10.177, 15.168], [1.528, 5.65, 5.495], [6.65, 9.892, 10.95], [9.491, 1.085, 6.616], [6.056, 3.799, 9.498], [8.904, 10.156, 6.164], [3.611, 9.394, 7.942], [0.962, 7.053, 6.177], [4.379, 6.807, 12.022], [9.406, 4.893, 14.584], [6.705, 0.115, 14.266], [1.34, 0.019, 9.882], [6.066, 4.987, 10.643], [9.648, 1.25, 15.046], [3.617, 7.212, 10.572], [8.875, 8.168, 7.89], [4.966, 9.235, 8.833], [0.256, 5.11, 8.209], [2.316, 8.111, 10.469], [9.618, 5.47, 10.904], [3.306, 9.262, 6.343], [1.095, 9.157, 10.76], [5.46, 10.402, 9.85], [8.444, 2.309, 6.396], [2.509, 6.636, 23.442], [2.737, 10.213, 19.883], [2.505, 1.387, 23.445], [5.981, 4.847, 19.77], [6.007, 9.076, 23.501], [1.858, 3.779, 17.479], [4.254, 1.426, 21.491], [2.266, 7.77, 19.425], [9.508, 5.265, 21.971], [4.257, 2.679, 23.075], [0.758, 7.928, 23.073], [2.101, 5.495, 16.366], [7.756, 7.929, 23.073], [4.482, 8.355, 17.79], [0.641, 6.586, 19.28], [9.295, 10.354, 19.739], [7.756, 1.429, 21.49], [0.758, 2.678, 23.074], [0.991, 9.748, 19.062], [2.508, 9.077, 23.505], [4.224, 2.491, 18.815], [0.759, 4.15, 21.685], [0.753, 1.428, 21.489], [2.508, 3.828, 23.503], [9.506, 6.633, 23.443], [7.754, 6.678, 21.488], [8.277, 4.838, 17.49], [4.134, 4.368, 19.093], [6.006, 6.635, 23.443], [9.508, 3.824, 23.496], [2.292, 4.906, 19.849], [2.51, 0.015, 21.976], [7.585, 9.22, 15.741], [6.007, 1.386, 23.445], [6.007, 5.265, 21.972], [1.646, 9.582, 17.205], [6.603, 5.608, 15.536], [7.822, 8.711, 19.111], [8.428, 6.103, 15.922], [7.757, 9.402, 21.685], [6.007, 0.015, 21.975], [9.508, 9.073, 23.496], [6.008, 3.827, 23.5], [8.954, 1.324, 18.351], [4.255, 6.676, 21.486], [0.6, 6.293, 17.294], [6.185, 7.795, 19.695], [4.407, 0.435, 16.888], [0.72, 1.484, 14.776], [4.257, 4.15, 21.686], [4.257, 7.927, 23.073], [9.944, 8.136, 19.136], [8.416, 7.749, 14.765], [7.758, 2.679, 23.074], [5.517, 1.065, 18.368], [7.914, 4.244, 19.254], [4.257, 9.4, 21.686], [3.127, 10.082, 14.401], [3.349, 9.244, 16.329], [4.274, 8.471, 19.729], [9.509, 0.015, 21.973], [0.761, 9.401, 21.686], [2.508, 5.264, 21.973], [7.757, 4.151, 21.684], [5.723, 10.259, 19.812], [9.57, 5.372, 19.878], [7.793, 7.766, 17.286], [7.491, 10.299, 17.702], [0.615, 1.198, 18.478], [9.508, 1.383, 23.446], [0.756, 6.676, 21.488], [8.535, 1.905, 13.94], [9.42, 2.883, 19.514], [6.037, 2.301, 13.01], [1.731, 0.774, 13.107], [5.193, 6.781, 16.42], [9.175, 3.887, 11.148], [4.929, 9.549, 13.652], [4.075, 5.268, 17.345], [3.531, 1.266, 9.701], [0.976, 3.133, 19.29], [7.116, 2.394, 18.422], [4.262, 4.067, 12.356], [9.203, 1.934, 16.452], [1.426, 5.379, 14.491], [2.051, 1.644, 16.689], [7.445, 3.321, 15.758], [10.23, 8.384, 13.695]]}, "structure_after_r2SCAN": {"cell_angstrom": [10.5, 10.5, 29.0], "elements": "O O O O Si O O Si O O O Si O O Si O O Si O O O O O O O O O O Si O Si O Si O O Si O Si O O O O Si O Si O O Si O O Si Si Si O O Si O O O O O Si Si O Si Si O Si Si Si O O O O O O O O O O Hf Hf Hf Hf Hf O Hf O O Hf Hf O O O O O O O O Hf O O O Hf Hf O Hf O O Hf Hf O Hf O O Hf O O O O O O Hf O O Hf Hf Hf O O Hf Hf Hf O Hf O O O O O O O O O O O In In O In O Na In O O O O Na Na Na", "tags": "0100001010110000100011001011011001110111011010101010100011111110001101102121212122212111221212222211221212211112222121111221121121112222111112211111111111111111", "positions_angstrom": [[1.927, 1.31, 7.891], [5.439, 8.678, 15.193], [3.949, 4.829, 6.12], [0.362, 1.265, 5.77], [1.901, 1.433, 6.258], [4.692, 8.739, 5.636], [5.798, 9.044, 11.986], [2.369, 4.428, 6.25], [10.322, 1.33, 11.866], [0.579, 6.617, 7.694], [10.013, 6.02, 12.253], [4.535, 5.276, 11.318], [9.398, 4.539, 7.471], [5.057, 4.369, 8.321], [8.849, 8.543, 6.316], [2.846, 0.21, 5.744], [1.01, 9.41, 12.28], [0.757, 1.27, 9.008], [10.086, 7.746, 5.595], [2.122, 8.178, 6.115], [2.881, 7.298, 15.582], [8.516, 6.485, 10.036], [7.41, 8.107, 5.683], [7.438, 3.297, 8.696], [5.235, 2.582, 10.301], [5.612, 6.641, 6.93], [4.758, 7.869, 9.626], [10.225, 8.43, 10.13], [5.364, 5.053, 6.89], [3.447, 5.642, 10.107], [4.686, 2.547, 11.905], [6.166, 9.104, 7.754], [8.04, 3.655, 7.219], [0.554, 3.696, 12.553], [0.258, 5.267, 9.793], [8.803, 8.02, 9.511], [9.86, 1.13, 8.203], [10.354, 2.83, 11.354], [3.563, 1.396, 12.037], [0.72, 2.614, 9.912], [2.357, 2.89, 5.697], [7.676, 9.007, 10.098], [7.17, 1.313, 13.096], [6.804, 4.389, 6.409], [-0.016, 4.95, 13.47], [1.598, 4.3, 7.706], [7.378, 0.646, 11.618], [5.981, 8.136, 6.446], [9.123, 10.267, 15.007], [1.528, 5.65, 5.495], [6.62, 9.889, 10.933], [9.491, 1.085, 6.616], [6.042, 3.775, 9.486], [8.904, 10.156, 6.164], [3.611, 9.394, 7.942], [0.962, 7.053, 6.177], [4.318, 6.769, 11.976], [9.217, 4.894, 14.478], [6.553, 0.264, 14.171], [1.302, -0.008, 9.852], [6.015, 4.942, 10.648], [9.506, 1.333, 14.904], [3.593, 7.219, 10.535], [8.875, 8.168, 7.89], [4.966, 9.235, 8.833], [0.256, 5.11, 8.209], [2.31, 8.142, 10.453], [9.51, 5.437, 10.819], [3.306, 9.262, 6.343], [1.038, 9.125, 10.728], [5.446, 10.41, 9.824], [8.444, 2.309, 6.396], [2.203, 6.784, 23.173], [2.445, 10.325, 19.61], [2.199, 1.534, 23.176], [5.679, 4.943, 19.516], [5.701, 9.224, 23.232], [1.593, 3.869, 17.312], [3.948, 1.574, 21.222], [1.944, 7.889, 19.166], [9.202, 5.412, 21.702], [3.951, 2.827, 22.806], [0.452, 8.076, 22.803], [1.858, 5.573, 16.199], [7.45, 8.077, 22.803], [4.184, 8.402, 17.556], [0.33, 6.673, 19.022], [9.012, 10.443, 19.513], [7.45, 1.576, 21.221], [0.451, 2.826, 22.804], [0.693, 9.818, 18.833], [2.202, 9.224, 23.235], [3.967, 2.585, 18.516], [0.453, 4.298, 21.415], [0.447, 1.575, 21.22], [2.202, 3.975, 23.233], [9.2, 6.781, 23.174], [7.448, 6.826, 21.219], [8.0, 4.896, 17.28], [3.843, 4.446, 18.867], [5.699, 6.783, 23.174], [9.201, 3.972, 23.227], [2.006, 5.047, 19.596], [2.204, 0.162, 21.707], [7.41, 9.276, 15.568], [5.701, 1.534, 23.176], [5.701, 5.413, 21.703], [1.323, 9.632, 16.958], [6.384, 5.694, 15.286], [7.537, 8.802, 18.918], [8.199, 6.175, 15.749], [7.451, 9.549, 21.416], [5.701, 0.163, 21.706], [9.202, 9.221, 23.227], [5.702, 3.974, 23.23], [8.686, 1.412, 18.125], [3.949, 6.824, 21.217], [0.302, 6.384, 17.027], [5.873, 7.935, 19.473], [4.116, 0.488, 16.633], [0.581, 1.557, 14.647], [3.951, 4.297, 21.416], [3.951, 8.075, 22.804], [9.652, 8.226, 18.895], [8.287, 7.819, 14.608], [7.452, 2.827, 22.804], [5.252, 1.156, 18.074], [7.604, 4.302, 19.029], [3.951, 9.547, 21.417], [2.915, 10.116, 14.217], [3.033, 9.285, 16.133], [3.959, 8.585, 19.491], [9.203, 0.162, 21.704], [0.455, 9.549, 21.417], [2.202, 5.412, 21.703], [7.451, 4.299, 21.415], [5.415, 10.398, 19.544], [9.262, 5.475, 19.614], [7.535, 7.818, 17.103], [7.246, 10.372, 17.473], [0.331, 1.273, 18.252], [9.201, 1.53, 23.176], [0.45, 6.823, 21.219], [8.458, 2.009, 13.758], [9.126, 2.965, 19.3], [5.975, 2.41, 12.881], [1.572, 0.791, 13.004], [4.954, 6.86, 16.171], [9.066, 3.849, 10.999], [4.77, 9.732, 13.537], [3.83, 5.355, 17.123], [3.511, 1.194, 9.66], [0.678, 3.208, 19.102], [6.849, 2.48, 18.16], [4.085, 4.027, 12.218], [9.003, 2.052, 16.26], [1.269, 5.382, 14.323], [1.913, 1.738, 16.579], [7.277, 3.423, 15.506], [10.198, 8.428, 13.755]]}, "run_times": ["melt and quench of 2 cells with the learned potential PET-MAD, 64 runs (160 atoms): 1,886 to 6,805 s each on 4 vCPUs (AMD EPYC, Intel Xeon).", "r²SCAN relaxation, 128 runs (160 atoms): 115 to 591 s each on 16 vCPUs (AMD EPYC, Intel Xeon).", "HSE06 single point, 4 runs (160 atoms): 429 to 851 s each on 16 vCPUs (AMD EPYC, Intel Xeon)."]}